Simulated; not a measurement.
{"formula": "Ag2WO4", "space_group": "Pnnm", "property": "relaxed structure and ground state", "method": {"name": "LDA", "program": "dft", "in_general": "The crystal is relaxed with density functional theory in a plane-wave PAW code, using LDA, the local density approximation, with spin. DFT starts from a learned potential's guess (PET-MAD or PET-OMat) where that lies near the starting structure, and from the starting structure too where the guess goes far. A few collinear magnetic orders are tried wherever a moment survives, and the relaxation keeps the starting symmetry unless such an order lowers it. All this is at 0 K, for perfectly ordered crystals, without zero-point energy, spin–orbit coupling, a Hubbard U or long-range dispersion forces.", "caveats": ["Its PAW files were made for PBE, and in tests two programs' LDA formation energies typically differed by 0.01 eV per atom, and by 0.02 in oxides."]}, "structure": {"cell": {"a": 6.131, "b": 9.782, "c": 11.662}, "sites": [["Ag", "2a", 0, 0, 0], ["Ag", "2c", 0, 0.5, 0], ["Ag", "4e", 0, 0, 0.2651], ["Ag", "8h", 0.0188, 0.248, 0.1362], ["W", "4f", 0, 0.5, 0.3532], ["W", "4g", 0.4788, 0.718, 0], ["O", "4g", 0.3071, 0.4051, 0], ["O", "4g", 0.3381, 0.9172, 0], ["O", "8h", 0.1595, 0.6619, 0.3869], ["O", "8h", 0.1888, 0.423, 0.2567], ["O", "8h", 0.1957, 0.1722, 0.3821]], "relaxed_in": "LDA", "starting_structure": "a calculated one from the Materials Project", "before_relaxation": {"space_group": "Pnn2", "cell": {"a": 5.95, "b": 11.164, "c": 12.305}, "sites": [["Ag", "2a", 0, 0, 0], ["Ag", "2a", 0, 0, 0.3267], ["Ag", "2a", 0, 0, 0.6621], ["Ag", "2b", 0, 0.5, 0.3111], ["Ag", "4c", 0.0132, 0.2458, 0.1433], ["Ag", "4c", 0.0204, 0.2378, 0.4981], ["W", "2b", 0, 0.5, 0.6748], ["W", "2b", 0, 0.5, 0.964], ["W", "4c", 0.0359, 0.2494, 0.8216], ["O", "4c", 0.1276, 0.8109, 0.9366], ["O", "4c", 0.1354, 0.8114, 0.7086], ["O", "4c", 0.1497, 0.5872, 0.8205], ["O", "4c", 0.1858, 0.5795, 0.5821], ["O", "4c", 0.1921, 0.5751, 0.0567], ["O", "4c", 0.1985, 0.3666, 0.709], ["O", "4c", 0.2005, 0.3657, 0.9319], ["O", "4c", 0.2111, 0.6539, 0.3179]]}}, "values": {"volume_Å3_per_atom": 12.49, "density_g_per_cm3": 8.81, "formation_energy_eV_per_atom": -1.45, "band_gap_eV": 0.99, "least_direct_gap_eV": 1.02, "magnetic_order": "none"}, "notes_on_the_results": {"notes": ["Relaxed Ag₂WO₄: space group Pnnm, 56 atoms in the primitive cell, 12.49 Å³ per atom, 8.81 g/cm³", "The crystal began in space group Pnn2 with 56 atoms in the primitive cell, and ended within 0.03 Å of this higher symmetry.", "Neighbours: Ag1 has 6 O (2 at 2.23 and 4 at 2.93 Å, the nearest two 180° apart) and 6 Ag (4 at 2.90 and 2 at 3.09 Å) [4 more O at 3.50 Å]. Ag2 has 6 O (2 at 2.10 and 4 at 2.86 Å, the nearest two 180° apart) and 4 Ag at 2.93 Å [4 more O at 3.30 Å]. Ag3 has 4 O (2 at 2.07 and 2 at 2.48 Å, the nearest two 166° apart) and 3 Ag (2 at 2.86 and 1 at 3.09 Å) [AgO₄, with angles of 82, 105, 113 and 166°]. Ag4 has 8 O (2 at 2.14 to 2.16, 1 at 2.45 and 5 at 2.83 to 3.24 Å, the nearest two 167° apart) and 4 Ag at 2.86 to 3.18 Å [2 more O at 3.61 to 3.65 Å]. W1 has 6 O (2 at 1.78, 2 at 1.90 and 2 at 2.14 Å) [WO₆ octahedron, uneven bonds, angles 74 to 102°]. W2 has 6 O (3 at 1.78 to 1.80 and 3 at 2.08 to 2.13 Å) [WO₆ octahedron, uneven bonds, angles 73 to 106°]. O1 has 1 W at 1.78 Å and 3 Ag (1 at 2.10 and 2 at 2.83 Å). O2 has 3 W (1 at 2.13 and 2 at 2.14 Å) and 1 Ag at 2.23 Å. O3 has 2 W at 1.90 and 2.08 Å and 2 Ag at 2.16 and 2.93 Å. O4 and O5 have 1 W at 1.78 to 1.80 Å and 3 Ag (1 at 2.07 to 2.14, 1 at 2.45 to 2.48 and 1 at 2.86 to 2.91 Å). The shortest W–W distance is 3.25 Å and Ag–W 3.36 Å.", "DFT ends in this structure both from the starting structure and from a learned potential's guess.", "Formation energy: −1.450 eV per atom, from fcc Ag (space group Fm-3m), bcc W (space group Im-3m) and O₂ molecules.", "Magnetism: no moments. No lower state came from starting with parallel or opposed spins.", "Band gap (LDA): 0.99 eV, indirect, from a point near k = (0, 0.17, 0) to a point near k = (0, 0.43, 0). At their nearest, the two edges' k-points lie 0.17 Å⁻¹ apart. The least direct gap is 1.02 eV, at a point near k = (0, 0.33, 0). Here k is in the reciprocal axes of the conventional cell."]}, "run_times": {"this_calculation": ["The learned potential PET-MAD, first guess at the structure, which DFT may not use (56 atoms): 23 s on 4 vCPUs (Intel Xeon).", "LDA single point, 2 runs (56 atoms): 22 s (60 k-points) and 28 s (16 k-points, spin-polarised) on 16 vCPUs (AMD EPYC).", "LDA single point, 3 runs (56 atoms): from 24 s (8 k-points, light settings) to 4.2 min (12 k-points, spin-polarised) on 4 vCPUs (Intel Xeon), summing to 5.5 min.", "LDA relaxation, 4 runs (56 atoms): from 12 s (8 k-points, 2 steps) to 37 s (16 k-points, 10 steps) on 16 vCPUs, summing to 1.7 min.", "LDA single point with band energies, 3 runs (56 atoms, 16 k-points): from 15 s (bands at 17 k-points) to 29 s (bands at 55 k-points) on 16 vCPUs, summing to 62 s.", "Together these used 81 vCPU-minutes."]}}